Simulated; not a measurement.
{"formula": "InI2F", "space_group": "Immm", "property": "relaxed structure and formation energy", "method": {"name": "r²SCAN+rVV10", "program": "dft", "known_error": "On layered crystals in our tests, it missed measured formation enthalpies by 0.08 eV per atom and volumes by 1.9% on average. Its competing phases and elements may have used any of our builds. Put on one zero, their energies agreed within 0.13 meV per atom in nine of ten, but about one magnetic run in fifty ended in another state."}, "notes": ["A learned potential took the relaxation's first steps, and DFT finished it. No distortion of lower symmetry was looked for, except any that an order of spins or orbitals brings, so the crystal may be unstable against one.", "The values with spin–orbit coupling rest on a further run, with no atom moved. All the others leave it out.", "The hull is built from a list of measured and predicted phases of these elements, in the same method. Most of those were relaxed by a learned potential and then loosely by DFT, which in a few left the potential's cell as it was.", "The formation energy is relative to fcc In, solid I₂ and F₂ molecules.", "Our list of phases has no other structure of this formula, so none was compared.", "The gap of a halide in r²SCAN+rVV10 is typically 25 to 35% too narrow, by our tests.", "With spin–orbit coupling a gap in r²SCAN+rVV10 is usually too narrow, so it needn't be nearer the real one than the gap without."], "values": {"formation_energy_eV_per_atom": -1.334, "energy_above_hull_meV_per_atom": 22, "cohesive_energy_eV_per_atom": 2.94, "band_gap_eV": 1.63, "gap_is_direct": false, "least_direct_gap_eV": 1.66, "density_g_per_cm3": 5.27, "volume_Å3_per_atom": 30.55, "magnetic_order": "none", "formation_energy_with_spin_orbit_eV_per_atom": -1.326, "band_gap_with_spin_orbit_eV": 1.48, "least_direct_gap_with_spin_orbit_eV": 1.66, "dimensions_of_bonding": 2, "is_polar": false, "nearest_neighbours_Å": {"In–F": 2.13, "In–I": 2.88}, "neighbours": {"In": "2 F at 2.13 Å (180° apart) and 4 I at 2.88 Å [InF₂I₄ octahedron]", "I": "2 In at 2.88 Å (91° apart)", "F": "2 In at 2.13 Å (180° apart)"}, "lowest_mixture_of_other_formulas": [{"formula": "InI3", "space_group": "C2/m", "share_of_atoms": 0.667, "formation_energy_eV_per_atom": -0.614, "structure_is_by_analogy": true}, {"formula": "InF3", "space_group": "Pnma", "share_of_atoms": 0.333, "formation_energy_eV_per_atom": -2.841, "structure_is_by_analogy": true}], "energy_above_that_mixture_meV_per_atom": 22}, "structure": {"cell": {"a": 4.101, "b": 4.261, "c": 13.988}, "sites": [["In", "2a", 0, 0, 0], ["I", "4j", 0.5, 0, 0.1449], ["F", "2d", 0.5, 0, 0.5]], "relaxed_in": "r²SCAN+rVV10", "before_relaxation": {"source": "a calculated one from the Alexandria database", "space_group": "Immm", "cell": {"a": 4.158, "b": 4.363, "c": 15.308}, "sites": [["In", "2a", 0, 0, 0], ["I", "4j", 0.5, 0, 0.1336], ["F", "2d", 0.5, 0, 0.5]]}}, "notes_on_the_results": {"notes": ["Through its 4 I and 2 F, In shares edges with 2 In, and corners with 2 In (In–F–In 180°).", "The strongest bonds, judged by their lengths, form layers, and the shortest contact between those is I–I at 4.17 Å.", "The InF₃ in the mixture lies 9 meV per atom below a measured form, which is in space group R-3c (COD 1535574).", "No moments survive from a start with parallel spins.", "The band gap is indirect, from a point near k = (0.29, 0, 1) to a point near k = (0.41, 0, 1). At their nearest, the two edges' k-points lie 0.19 Å⁻¹ apart. The least direct gap lies at a point near k = (0.41, 0, 1). Here k is in the reciprocal axes of the conventional cell."]}, "run_times": {"relaxation_and_ground_state": ["The learned potential PET-MAD, first guess at the structure, which DFT may not use (4 atoms): 10 s on 4 vCPUs (Intel Xeon).", "r²SCAN+rVV10 single point, 2 runs (4 atoms): 6 s (64 k-points) and 8 s (72 k-points, spin-polarised) on 4 vCPUs (Intel Xeon).", "r²SCAN+rVV10 relaxation, 2 runs (4 atoms): 12 s (72 k-points, 7 steps) and 16 s (336 k-points, 5 steps) on 4 vCPUs (Intel Xeon).", "r²SCAN+rVV10 single point with band energies, 2 runs (4 atoms, 72 k-points): 5 s (bands at 15 k-points) and 12 s (bands at 94 k-points) on 4 vCPUs (Intel Xeon).", "r²SCAN+rVV10+SOC single point with band energies (4 atoms, 64 k-points, bands at 10 k-points): 12 s on 4 vCPUs (Intel Xeon).", "r²SCAN+rVV10+SOC single point with band energies (4 atoms, 64 k-points, with a search for the band edges over many further k-points): 7 s on 16 vCPUs (Intel Xeon).", "Together these used 7.3 vCPU-minutes."]}}